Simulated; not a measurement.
{"formula": "BaAu4Sn", "space_group": "C2/m", "property": "Bader charges", "method": {"name": "r²SCAN, with Bader's analysis of the density", "program": "our DFT code", "known_error": "In our tests on over 100 crystals, our DFT code's and VASP's mean charges of an element differed by 0.01 e in the median, and by about 0.3 e at most, in perchlorates, where our DFT code's match a calculation with all the electrons."}, "notes": ["Sites are numbered by element in the order of the structure's list, and are given only where an element's atoms differ by 0.05 e or more.", "A Bader charge is not an oxidation state: in a salt it's usually smaller, and in an alloy it also counts how the atoms share the space.", "Our own script averages the atoms' charges, and gives any maximum of the density on a bond between two like atoms of a non-metal or metalloid to those atoms.", "Electrons between the atoms, as in an electride, count as an atom's unless the density has a maximum there.", "The values leave out spin–orbit coupling."], "values": {"mean_charges_e": {"Ba": 1.39, "Au": -0.48, "Sn": 0.53}, "charges_of_unlike_sites_e": {"Au1": -0.49, "Au2": -0.43, "Au3": -0.5}, "mean_basin_volumes_Å3": {"Ba": 26.2, "Au": 24.0, "Sn": 22.6}}, "structure": {"cell": {"a": 11.037, "b": 7.824, "c": 7.063, "beta": 108.06}, "sites": [["Ba", "4i", 0.1645, 0, 0.7708], ["Au", "4g", 0, 0.2601, 0], ["Au", "4i", 0.1531, 0, 0.2497], ["Au", "8j", 0.1216, 0.307, 0.4184], ["Sn", "4i", 0.4044, 0, 0.245]], "relaxed_in": "r²SCAN", "starting_structure": "a calculated one from the Alexandria database"}, "ground_state": {"method": "r²SCAN", "program": "our DFT code", "energy_above_hull_meV_per_atom": 59, "magnetic_order": "none"}, "run_times": {"this_property": ["Our DFT code, r²SCAN single point with Bader charges (12 atoms, 384 k-points): 16 s on 16 vCPUs (AMD EPYC)."]}}